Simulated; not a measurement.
{"formula": "CuBr", "space_group": "F-43m", "property": "refractive index and optical absorption", "method": {"name": "r²SCAN by independent particles, moved to HSE06's gap, without excitons, local fields, phonons or spin–orbit coupling", "program": "dft", "known_error": "In our tests on 54 crystals with direct gaps over 1.2 eV, it missed the refractive index measured below the gap by 3% on average, while Abbe numbers were about a quarter too high, and absorption near the edge was often only half the measured."}, "notes": ["The onsets share the error of HSE06's gap. In our tests on 80 compounds of Cu or Ag, HSE06 missed the measured gap by 0.35 eV on average, and was usually too narrow.", "The remaining notes are on the crystal's structure and ground state.", "Another structure of this formula, one from Alexandria in space group I4/m, lies 42 meV per atom below the crystal.", "A real form can lie above another if it is made at high pressure or temperature. DFT can also misrank two forms, as r²SCAN puts rutile above anatase, and hcp Co above bcc.", "r²SCAN binds monovalent Cu in halides too weakly against divalent Cu and the metal, by 0.3 to 0.5 eV for each Cu atom in our tests against measurement. So it makes the real CuCl, CuBr and CuI unstable, and halides with less Cu too stable.", "r²SCAN puts Cu's and Ag's filled d levels too high, so such a compound's gap is typically 1 to 2 eV too narrow, and can close."], "caution": "Some of these results are doubtful; see the notes after them.", "values": {"refractive_index_at_long_wavelengths": 2.11, "electronic_permittivity": 4.46, "refractive_index_at_589_nm": 2.28, "abbe_number": null, "onset_of_direct_absorption_at_1_per_μm_eV": 2.21, "onset_above_band_gap_eV": 0.01, "onset_of_direct_absorption_at_10_per_μm_eV": 4.3, "direct_absorption_at_589_nm_per_μm": 0, "efficiency_of_an_ideal_solar_cell_0.5_μm_thick_by_direct_absorption_percent": 18.0}, "measured": ["The measured optical gap is 2.97 eV, the lowest exciton, extrapolated to 0 K, taken here to be of the form with space group F-43m (quoted by Serrano et al., arXiv:cond-mat/0109453, 2001).", "The measured electronic permittivity is 4.06 (quoted by Vardeny and Brafman, Physical Review B, 1980).", "The measured refractive index is 2.116, for light of 589 nm, at room temperature (quoted by Wikipedia).", "A measured optical gap includes the effect of vibrations, which usually narrow it, by as much as 1 eV in the widest gaps. The exciton's binding lowers it too, and only some calculations include that. It can lie above a calculated one where the gap is indirect or forbidden, or where it is read from a Tauc plot, which depends on the kind of transition that is assumed.", "An index that is measured with visible or near-infrared light lies above its long-wavelength limit, and the more so the nearer the light is to the gap.", "Measured: electronic permittivity 4.06.", "Measured: electronic permittivity 4.4 (optical dielectric constant).", "Measured: refractive index 2.12 (cubic).", "Measured: refractive index 2.12 (printed as n_e).", "Measured: refractive index 2.116 (at 589 nm, 298 K)."], "structure": {"cell": {"a": 5.655}, "sites": [["Cu", "4a", 0, 0, 0], ["Br", "4c", 0.25, 0.25, 0.25]], "relaxed_in": "r²SCAN", "starting_structure": "a measured one from the Crystallography Open Database"}, "ground_state": {"method": "r²SCAN", "program": "dft", "energy_above_hull_meV_per_atom": 48, "magnetic_order": "none"}, "notes_on_the_results": {"notes": ["Every transition is moved up by 1.29 eV, which makes the least direct gap 2.20 eV, as in HSE06. That is also its band gap.", "The transition across r²SCAN's least direct gap, at Γ, is allowed: its Kane energy 2|p|²/m is 2.33 eV, as a mean over polarisations. That is summed over the 3 transitions within about 0.03 eV of the lowest.", "Up to 9 eV, the mean ε₂, smoothed, has peaks of 2.0 at 4.9 eV and 4.1 at 6.4 eV.", "The index rises by 0.0451 from 656 to 486 nm, for an Abbe number of 28.5, which doesn't count, since the crystal absorbs at or near those wavelengths.", "Sunlight (AM1.5G) offers 10.7 mA/cm² above the band gap of 2.20 eV, of which a film 500 nm thick on a mirror, with no reflection at its front, absorbs 10.3. With only the radiative loss of a perfect absorber with that gap, a film's efficiency would be 18.0%. That is as uncertain as the absorption near the edge.", "The shift exceeds the gap that it corrects, so the strength of the absorption near the edge is uncertain."]}, "run_times": {"this_property": ["HSE06 single point (2 atoms, 7×7×7 k-mesh): 6 s on 16 vCPUs (AMD EPYC).", "r²SCAN single point with independent-particle optics, 2 runs (2 atoms, 9×9×9 k-mesh): 7 s (1 k-point for the optics, 4 empty bands) and 15 s (10 empty bands) on 4 vCPUs (AMD EPYC).", "Together these used 3.1 vCPU-minutes."]}}